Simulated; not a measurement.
{"fragment": "CO", "formula": "CO", "covered_by": "AlCl*, 5 in the cell, or 5.5 a nm²", "face": "CoAl(110)", "about": "Part of a network of reactions for the thermal atomic layer deposition of CoAl on itself. The slab was cut from the crystal at rev-vdW-DF2's lattice (a = 2.839 Å), and is 6.2 Å thick, with its lowest 50% of atoms held and Al and Co outermost. It's the face that NiAl and RhAl have lowest in rev-vdW-DF2, and its surface energy is 5% above that of CoAl's own lowest, (210), at the middle of the film's range of chemical potentials. In rev-vdW-DF2's tests of this slab with Cl, CO and an adatom, a finer k-mesh than the energies' moved an energy of adsorption by up to 0.02 eV (0.8%), a wider cell (where the site was the same) by 0.006 eV (0.3%), and more held layers by 0.04 eV (1.9%), where the percentages are of those energies' mean size. The clean slab has no moment in rev-vdW-DF2, but r²SCAN+rVV10 has a magnetic state that is 41 meV an atom lower, which isn't used.", "method": "Plane-wave PAW DFT in our DFT code. rev-vdW-DF2 made the structures and vibrations, from starts that learned potentials proposed, and r²SCAN+rVV10, optB88-vdW and RPBE are single points on those structures. optB88-vdW is close kin to rev-vdW-DF2, so their agreement shows little. RPBE has no dispersion, so it binds large fragments too weakly, to the slab and to each other. A star marks what is adsorbed. Energies are electronic, with no zero-point energy unless they say so. PET-MAD ran with D3 dispersion. The slab is Al32Co32, with its lowest 32 atoms held, in a cell of 0.91 nm² by 22.5 Å, with a dipole correction. Its k-mesh is 2×2 shifted for structures and 3×3 shifted for energies, which are extrapolated from a Gaussian smearing of 0.2 eV. Each energy had a search for lower electronic states. rev-vdW-DF2's also tested for a magnet, and the other methods have spin only where it found one. In a bond or a structure the slab's atoms are marked (s) and the layer's (l), and z is from the slab's highest atom under the layer alone. Atoms count as bonded within 1.22 times the sum of their covalent radii plus 0.1 Å, and hollows of different stacking aren't told apart. Wavenumbers are with the slab held still, so by the reduced mass the stretch of a bond to one of its atoms is too low, by up to about half where that atom is much the lighter. The layer is held still too, so the stretch of a heavy atom's bond to one of its light atoms can be several times too low. The layer's copies are spectators, and whatever the equation names is added to them. Every structure has that same count, which stay whole on the slab but are arranged anew, and its energy is taken against the layer alone, as its own search arranged it, which needn't be the lowest way. What is added can squeeze the spectators into the rest of a small cell, which can cost more than on a wide face at this coverage. Only a metal atom that is added, bare or in a complex, may bond to spectators, and not if one of its ligands is their like. Any other bond to one counts as another species, and so as another step. Whether such a layer would form, or last at a process's temperature, isn't tested here.", "the_layer_alone_in_rev-vdW-DF2": {"copies_by_their_bonds": {"Al to 2 Al and 2 Co": 5}, "contacts_of_bonding_length_between_copies": {"Al–Cl": 4, "Al–Al": 3}}, "known_errors": ["Against 9 binding energies of H, O and small molecules on Ru, Rh and Ir, derived from measurements, the mean absolute error was 0.33 eV (29% of the mean size) in rev-vdW-DF2, 0.49 (43%) in r²SCAN+rVV10, 0.33 (29%) in optB88-vdW and 0.29 (25%) in RPBE. In rev-vdW-DF2, all of them were too strong. RPBE's error is mostly that of NH₃ and two alkanes, which it binds too weakly or not at all. In rev-vdW-DF2, 7 differences between them of over 0.2 eV (0.61 on average) were 25% off, and 100% had the right sign. So rev-vdW-DF2 missed our pass mark (0.2 eV and 25%, with differences under 50% off and 85% right in sign). Trends between faces are barely tested. No measured case had a halogen, a precursor or a large ligand, or was on Mo or a compound.", "That check is of clean faces. Among spectators only two values were checked, water's binding among O on Ru and CO's barrier to burning among O on Rh (with 0.44 of a layer, against the measured 0.5), and the mean absolute error was 0.18 eV (20% of the mean size) in rev-vdW-DF2, 0.33 (37%) in r²SCAN+rVV10, 0.18 (21%) in optB88-vdW and 0.27 (30%) in RPBE. These are too few for a pass.", "A lower arrangement may exist. A fragment that is no step's reactant has seldom had such a start.", "Of 161 random states and tops on covered faces, a search twice as long from another seed found one lower by over 0.1 eV for 29 (18%), by 1.12 eV at most, and only a higher one for 25. It found one for 1 of the 2 that had none.", "In 14 random cases with no spin in the narrower cells, VASP's r²SCAN+rVV10 gave the saddles' heights over their two ends within 0.008 eV of this program's on average (1.0% of their mean size), and 0.04 eV at worst."], "search": "The learned potential PET-MAD relaxed 64 starts, and then 32 changes to the lowest. Some were set aside, as it bonded to a spectator (6 starts). Another learned potential relaxed the lowest again. DFT relaxed 2 of the proposed structures.", "reaction": "CO(g) → CO*", "its_energy_eV": {"covered": {"rev-vdW-DF2": -2.26, "r²SCAN+rVV10": -2.51, "optB88-vdW": -2.21, "RPBE": -1.73, "range": "0.78 eV, 36% of their mean size (0.30 eV without RPBE)", "signs": "agree"}, "clean": {"rev-vdW-DF2": -2.3, "r²SCAN+rVV10": -2.53, "optB88-vdW": -2.23, "RPBE": -1.9}}, "rise_from_the_clean_face_eV": {"rev-vdW-DF2": 0.04, "r²SCAN+rVV10": 0.01, "optB88-vdW": 0.02, "RPBE": 0.17, "range": "0.16 eV, of values near zero (0.03 eV without RPBE)", "signs": "too near zero to tell"}, "in_rev-vdW-DF2": {"bonded": "C to 1 Co", "bonded_on_the_clean_face": "C to 1 Co", "bonds_to_the_slab_Å": {"C1–Co(s)": [1.73]}, "own_bonds_Å": {"C1–O2": 1.16}, "bader_charge_e": -0.35, "bader_charges_e": {"C1": 0.78, "O2": -1.13}, "work_function_eV": {"the_layer_alone": 4.91, "with_it": 4.99}, "wavenumbers_cm-1": "65 83 438 441 457 1934", "to_the_nearest_spectators_Å": ["O2–Cl(l) 3.46", "C1–Al(l) 4.08", "C1–Al(l) 4.15"], "structure_Å": "C1 0.00 0.00 1.64; O2 0.03 -0.06 2.80; Co(s) -0.03 0.07 -0.09; Cl(l) -2.63 2.07 3.43; Al(l) -2.42 -3.29 1.72; Al(l) 2.28 3.47 1.69"}, "run_times": ["a search for a fragment's layers with the learned potential PET-MAD (84 atoms): 1,362 s on 16 vCPUs (AMD EPYC).", "anneals by molecular dynamics, and relaxations with a learned potential, and not DFT (74 atoms): 92 s on one shared H100.", "relaxations with a learned potential, and not DFT, 2 runs (74 to 76 atoms): 1 s each on one shared H100.", "rev-vdW-DF2 relaxation of a slab in our DFT code, 7 runs (74 to 76 atoms): 33 to 143 s each on 16 vCPUs (AMD EPYC, Intel Xeon).", "rev-vdW-DF2 single point on a slab in our DFT code, with a search for lower electronic states, 3 runs (74 to 76 atoms): 18 to 1,423 s each on 16 vCPUs (AMD EPYC, Intel Xeon).", "a search for a fragment's poses with the learned potential PET-MAD (66 atoms): 121 s on 16 vCPUs (AMD EPYC).", "a search for a fragment's poses among spectators with the learned potential PET-MAD (76 atoms): 264 s on 16 vCPUs (AMD EPYC).", "r²SCAN+rVV10 single point on a slab in our DFT code, with a search for lower electronic states, 2 runs (74 to 76 atoms): 123 to 212 s each on 16 vCPUs (AMD EPYC, Intel Xeon).", "optB88-vdW single point on a slab in our DFT code, with a search for lower electronic states, 2 runs (74 to 76 atoms): 37 to 57 s each on 16 vCPUs (AMD EPYC, Intel Xeon).", "RPBE single point on a slab in our DFT code, with a search for lower electronic states, 2 runs (74 to 76 atoms): 32 to 71 s each on 16 vCPUs (AMD EPYC, Intel Xeon).", "rev-vdW-DF2 force constants of an adsorbate by finite differences in our DFT code (76 atoms): 104 s on 16 vCPUs (AMD EPYC)."]}